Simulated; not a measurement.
{"formula": "K5AsS4Br2", "space_group": "Amm2", "property": "Bader charges", "method": {"name": "r²SCAN+rVV10, with Bader's analysis of the density", "program": "our DFT code", "known_error": "In our tests on over 100 crystals, our DFT code's and VASP's mean charges of an element differed by 0.01 e in the median, and by about 0.3 e at most, in perchlorates, where our DFT code's match a calculation with all the electrons."}, "notes": ["A Bader charge is not an oxidation state: in a salt it's usually smaller, and in an alloy it also counts how the atoms share the space.", "Our own script averages the atoms' charges, and gives any maximum of the density on a bond between two like atoms of a non-metal or metalloid to those atoms.", "The remaining notes are on the crystal's structure and ground state.", "The gap in r²SCAN+rVV10 is typically 20 to 30% too narrow, by our tests."], "values": {"mean_charges_e": {"K": 0.83, "As": 1.23, "S": -0.93, "Br": -0.84}, "mean_basin_volumes_Å3": {"K": 22.0, "As": 14.5, "S": 37.2, "Br": 44.4}}, "structure": {"cell": {"a": 9.571, "b": 10.552, "c": 7.639}, "sites": [["K", "2a", 0, 0, 0], ["K", "8f", 0.2682, 0.1937, 0.4712], ["As", "2b", 0.5, 0, 0.9452], ["S", "4c", 0.3147, 0, 0.1111], ["S", "4e", 0.5, 0.1644, 0.7738], ["Br", "4d", 0, 0.2285, 0.7247]], "relaxed_in": "r²SCAN+rVV10", "starting_structure": "a calculated one from the Alexandria database"}, "ground_state": {"method": "r²SCAN+rVV10", "program": "our DFT code", "energy_above_hull_meV_per_atom": 62, "magnetic_order": "none"}, "notes_on_the_results": {"notes": ["The basins leave out 6% of the cell, where the density is under 0.001 electrons per bohr³."]}, "run_times": {"this_property": ["Our DFT code, r²SCAN+rVV10 single point with Bader charges (12 atoms, 108 k-points): 46 s on 4 vCPUs (Intel Xeon)."]}}